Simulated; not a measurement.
{"formula": "AuInSnSe3", "space_group": "Cmcm", "property": "refractive index and optical absorption", "method": {"name": "r²SCAN+rVV10 by independent particles, moved to HSE06's gap, without excitons, local fields, phonons or spin–orbit coupling", "program": "dft", "known_error": "In our tests on 54 crystals with direct gaps over 1.2 eV, it missed the refractive index measured below the gap by 3% on average, while Abbe numbers were about a quarter too high, and absorption near the edge was often only half the measured."}, "notes": ["If p, d or f levels of Au form a band edge, spin–orbit coupling mixes them, which can brighten a weak or forbidden transition, though not one that parity forbids, and can shrink the spread between polarisations.", "Coordinates of k are in the reciprocal axes of the conventional cell."], "caution": "The crystal's structure or ground state is in some doubt; see the notes after the results.", "values": {"refractive_index_at_long_wavelengths": 3.66, "electronic_permittivity": 13.4, "refractive_index_at_589_nm": 4.73, "refractive_index_at_589_nm_by_polarisation": {"along a": 4.41, "along b": 4.79, "along c": 4.98}, "birefringence_at_long_wavelengths": 0.25, "birefringence_at_589_nm": 0.568, "abbe_number": null, "onset_of_direct_absorption_at_1_per_μm_eV": 0.8, "onset_above_band_gap_eV": 0.12, "onset_of_direct_absorption_at_10_per_μm_eV": 1.87, "direct_absorption_at_589_nm_per_μm": 22, "efficiency_of_an_ideal_solar_cell_0.5_μm_thick_by_direct_absorption_percent": 17.7}, "structure": {"cell": {"a": 3.977, "b": 14.093, "c": 10.732}, "sites": [["Au", "4c", 0, 0.339, 0.25], ["In", "4a", 0, 0, 0], ["Sn", "4c", 0, 0.6898, 0.25], ["Se", "4c", 0, 0.0508, 0.25], ["Se", "8f", 0, 0.3671, 0.0232]], "relaxed_in": "r²SCAN+rVV10", "starting_structure": "a calculated one from the Open Quantum Materials Database"}, "ground_state": {"method": "r²SCAN+rVV10", "program": "dft", "energy_above_hull_meV_per_atom": 29, "magnetic_order": "none"}, "notes_on_the_results": {"notes": ["Every transition is moved up by 0.28 eV, which makes the least direct gap 0.79 eV, as in HSE06. The band gap in HSE06 is 0.68 eV, and without phonons nothing is absorbed between the two.", "The transition across r²SCAN+rVV10's least direct gap, at a point near k = (0, 0, 0.17), is weak: its Kane energy 2|p|²/m is 0.92 eV, as a mean over polarisations (0.00 along a, 2.7 along b and 0.00 along c). The first transition at that point whose mean Kane energy is 1 eV or more lies 1.80 eV higher.", "Some polarisation reaches 1 per μm at 0.79 eV, and at 1.32 eV all of them do, a spread of 0.54 eV. By axis, it is first reached at 1.32 eV along a, 0.79 eV along b and 1.30 eV along c. In between, the strongest absorption falls back to 1.2 per μm, at 1.32 eV.", "Up to 8 eV, the mean ε₂, smoothed, has peaks of 1.1 at 0.9 eV and 20 at 3.2 eV.", "Light of 589 nm lies above the direct gap, so the index there is the real part of a complex one, which we haven't tested and which can change fast with the wavelength. The mean index doesn't rise from 656 nm to 486, where it is 4.51 and 4.07, so it has no Abbe number.", "Sunlight (AM1.5G) offers 61.0 mA/cm² above the band gap of 0.68 eV, of which a film 500 nm thick on a mirror, with no reflection at its front, absorbs 47.8 by direct transitions. With only the radiative loss of a perfect absorber with that gap, a film's efficiency would be 17.7%.", "Spin–orbit coupling, which is left out, narrows the band gap by 0.07 eV, but hardly changes the least direct one.", "The onsets share the error of HSE06's gap. In our tests on 27 semiconductors to which it gave under 1 eV, HSE06 missed the measured gap by 0.2 eV on average.", "The remaining notes are on the crystal's structure and ground state.", "In r²SCAN+rVV10, a gap as narrow as this crystal's is often half the real one, or less."]}, "run_times": {"this_property": ["HSE06 single point with band energies (12 atoms, 81 k-points, bands at 8 k-points): 73 s on 16 vCPUs (AMD EPYC).", "r²SCAN+rVV10 single point with independent-particle optics, 2 runs (12 atoms, 120 k-points): 42 s (1 k-point for the optics, 19 empty bands) and 13 min (55 empty bands) on 4 vCPUs (AMD EPYC).", "Together these used 73 vCPU-minutes."]}}